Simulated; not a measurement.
{"formula": "PtI3", "space_group": "C2/c", "property": "orbital make-up of the electronic states", "method": {"name": "r²SCAN+rVV10, with Löwdin's projections of the states", "program": "our DFT code", "known_error": "In our tests on 61 crystals, our DFT code and VASP agreed within 0.05 eV on a centre and 1 point on a share nine times in ten, but another choice of orbitals often changes a share by 10 to 60% of itself, and typically moves a centre by 0.1 eV, or by 0.3 for an early metal's d and 0.7 for a metal's p."}, "notes": ["Our DFT code projects the states on free atoms' orbitals, made orthogonal by Löwdin's method, and our own script averages over energy, so counts and shares are approximate.", "A shell's centre is the mean energy of the middle 80% of its filled states, over all its element's atoms, and its marks are the means around their 10% and 90% points. Its count includes its share of the bonds, so a formally empty shell has one too.", "Energies are from the valence-band top, and states are counted down to −12 eV, or −17 for I 5p. A shell may have gaps between its marks, so its centre is a mean and needn't be a level. Weight in a distant band can pull a mark far out, and the centre too.", "The shares of the highest filled and the lowest empty state are means over any states that are degenerate with them. Those within 0.3 eV can differ, since a flatter band nearby can outweigh that state.", "The rest of the states lies in shells that aren't named, such as most elements' outer s, or in no orbital, as between the atoms. Most metals' empty p shells aren't projected on, so their neighbours' counts and shares take in part of that weight.", "These states are calculated without spin–orbit coupling, which would split I 5p and Pt 5d."], "caution": "The crystal's structure or ground state is in some doubt; see the notes after the results.", "structure": {"cell": {"a": 6.737, "b": 12.034, "c": 13.333, "beta": 100.94}, "sites": [["Pt", "4c", 0.25, 0.25, 0], ["Pt", "4e", 0, 0.595, 0.25], ["I", "8f", 0.1075, 0.246, 0.6208], ["I", "8f", 0.1314, 0.4348, 0.1382], ["I", "8f", 0.1443, 0.0992, 0.1229]], "relaxed_in": "r²SCAN+rVV10", "starting_structure": "a calculated one from the Materials Project"}, "values": {"filled_shells": {"Pt 5d": {"electrons_per_atom": 8.7, "centre_eV": -3.27, "lower_mark_eV": -5.1, "upper_mark_eV": -1.0}, "I 5p": {"electrons_per_atom": 5.1, "centre_eV": -2.51, "lower_mark_eV": -5.2, "upper_mark_eV": -0.5}}, "shares_within_0.3_eV_of_the_valence_band_top_percent": {"I 5p": 87, "Pt 5d": 12, "the rest": 2}, "shares_within_0.3_eV_of_the_conduction_band_bottom_percent": {"I 5p": 61, "Pt 5d": 33, "the rest": 6}, "shares_of_the_highest_filled_state_percent": {"I 5p": 88, "Pt 5d": 11, "the rest": 1}, "shares_of_the_lowest_empty_state_percent": {"I 5p": 58, "Pt 5d": 35, "the rest": 7}}, "ground_state": {"method": "r²SCAN+rVV10", "program": "our DFT code", "energy_above_hull_meV_per_atom": 0, "magnetic_order": "none"}, "notes_on_the_results": {"notes": ["The remaining notes are on the crystal's structure and ground state.", "The ground state's band edges weren't searched for again with spin–orbit coupling, so its gap with that may be too wide.", "In r²SCAN+rVV10, a gap as narrow as this crystal's is often half the real one, or less."]}, "run_times": {"this_property": ["Our DFT code, r²SCAN+rVV10 single point with density of states (16 atoms, 75 k-points, 500-point k-mesh for the density of states): 88 s on 16 vCPUs (AMD EPYC)."]}}